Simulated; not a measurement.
{"formula": "CaMg3Cu", "space_group": "Cmmm", "property": "plasma frequency and Fermi velocity", "method": {"name": "r²SCAN", "program": "The DFT code and BoltzTraP2 26.3.1", "known_error": "In our tests on 28 metals, its plasma frequencies missed the measured ones by 13% in the median and were mostly too high, most of all in the magnets Fe and FeSn, at 1.7 and 2.6 times the measured."}, "notes": ["BoltzTraP2 interpolated the bands from 7456 irreducible k-points. The sums over the Fermi surface are at 300 K, without spin–orbit coupling. The plasma frequency is Drude's, unscreened. All electrons are taken to have one mean free path λ, which isn't calculated. Correlations that make electrons heavier are left out."], "structure": {"cell": {"a": 8.552, "b": 12.638, "c": 4.254}, "sites": [["Ca", "4i", 0, 0.2919, 0], ["Mg", "2a", 0, 0, 0], ["Mg", "2c", 0.5, 0, 0.5], ["Mg", "8q", 0.1961, 0.1233, 0.5], ["Cu", "4g", 0.3127, 0, 0]], "relaxed_in": "r²SCAN", "starting_structure": "a calculated one from the Alexandria database"}, "values": {"plasma_frequency_eV": 5.25, "rms_fermi_velocity_1e5_m_per_s": 7.32, "resistivity_times_mean_free_path_1e-16_ohm_m2": 13.9, "lowest_plasma_frequency_eV": 4.19, "highest_plasma_frequency_eV": 5.87, "resistivity_times_mean_free_path_along_best_axis_1e-16_ohm_m2": 11.8, "resistivity_times_mean_free_path_along_worst_axis_1e-16_ohm_m2": 18.3}, "ground_state": {"method": "r²SCAN", "program": "dft", "energy_above_hull_meV_per_atom": 28, "magnetic_order": "none"}, "notes_on_the_results": {"notes": ["The plasma frequency is 5.87 eV along c, 5.52 along a and 4.19 along b, with a root mean square of 5.25. On their own k-mesh, these sums have 0.45 states per eV and atom at the Fermi level.", "The resistivity times λ is 11.8 × 10⁻¹⁶ Ω m² along c, 13.0 along a and 18.3 along b, with a harmonic mean of 13.9."]}, "run_times": {"this_property": ["r²SCAN single point with band energies, 16 runs (10 atoms, 225 k-points): from 9 s (bands at 168 k-points) to 41 s (bands at 1,492 k-points) on 16 vCPUs (AMD EPYC), summing to 5.5 min.", "BoltzTraP2, band interpolation and Boltzmann transport, 5 runs (10 atoms): from 10 s (6 bands, 65 irreducible k-points) to 66 s (7 bands, 2,608 irreducible k-points) on 4 vCPUs (AMD EPYC), summing to 2.1 min.", "BoltzTraP2, band interpolation and Boltzmann transport (10 atoms, 7 bands, 7,456 irreducible k-points): 3.3 min on 32 vCPUs (AMD EPYC).", "Together these used 3.4 vCPU-hours."]}}